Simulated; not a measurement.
{"formula": "Ti5Si3", "space_group": "P6_3/mcm", "property": "relaxed structure and ground state", "method": {"name": "AM05", "program": "VASP 6.6.1", "in_general": "The crystal is relaxed with density functional theory in VASP, a plane-wave PAW code, using AM05, a GGA functional, with spin. DFT starts from a learned potential's guess (PET-MAD or PET-OMat) where that lies near the starting structure, and from the starting structure too where the guess goes far. A few collinear magnetic orders are tried wherever a moment survives, and the relaxation keeps the starting symmetry unless such an order lowers it. All this is at 0 K, for perfectly ordered crystals, without zero-point energy, spin–orbit coupling, a Hubbard U or long-range dispersion forces. VASP gives the energies, forces and stresses, and our own optimiser moves the atoms and the cell, with the stress corrected for the finite cutoff."}, "structure": {"cell": {"a": 7.4, "c": 5.059}, "sites": [["Ti", "4d", "1/3", "2/3", 0], ["Ti", "6g", 0.2494, 0, 0.25], ["Si", "6g", 0.6069, 0, 0.25]], "relaxed_in": "AM05", "starting_structure": "a measured one from the Crystallography Open Database", "before_relaxation": {"space_group": "P6_3/mcm", "cell": {"a": 7.465, "c": 5.162}, "sites": [["Ti", "4d", "1/3", "2/3", 0], ["Ti", "6g", 0.23, 0, 0.25], ["Si", "6g", 0.6, 0, 0.25]]}}, "values": {"volume_Å3_per_atom": 14.99, "density_g_per_cm3": 4.48, "formation_energy_eV_per_atom": -0.852, "band_gap_eV": 0.0, "magnetic_order": "none"}, "measured": ["Measured at an unlisted temperature: a = 7.465 Å and c = 5.162 Å (Journal of Metals 3, 772, 1951; COD 1541130). The relaxed volume is 3.7% smaller. In the measured cell, the relaxed fractional coordinates put every atom within 0.15 Å of its measured place."], "notes_on_the_results": {"notes": ["Relaxed Ti₅Si₃: space group P6_3/mcm, 16 atoms in the primitive cell, 14.99 Å³ per atom, 4.48 g/cm³", "Neighbours: Ti1 has 8 Ti (2 at 2.53 and 6 at 3.10 Å) and 6 Si at 2.61 Å. Ti2 has 5 Si (2 at 2.55, 1 at 2.65 and 2 at 2.74 Å) and 10 Ti (4 at 3.10, 4 at 3.13 and 2 at 3.20 Å). Si has 9 Ti at 2.55 to 2.74 Å. The shortest Si–Si distance is 2.98 Å.", "Formation energy: −0.852 eV per atom, from ω-Ti (space group P6/mmm; AM05 puts this form 16 meV per atom lower than hcp Ti) and Si (space group Fd-3m).", "Magnetism: no moments. No lower state came from starting with parallel spins.", "Band gap (AM05): none, so it is a metal. The density of states at the Fermi level, averaged over about 0.1 eV, is 0.52 per eV per atom."]}, "run_times": {"this_calculation": ["VASP, AM05 single point, 4 runs (16 atoms): from 41 s (175 k-points, light settings) to 99 s (175 k-points, spin-polarised, light settings) on 32 vCPUs, summing to 4.6 min.", "The learned potential PET-OMat, finite-difference Hessian to precondition DFT's relaxation, 2 runs (16 atoms): 9 to 10 s each on 4 vCPUs (AMD EPYC).", "VASP, AM05 relaxation, 2 runs (16 atoms): 2.9 min (216 k-points, 3 steps) and 3.2 min (96 k-points, 4 steps) on 32 vCPUs (AMD EPYC).", "VASP, AM05 single point with band energies (16 atoms, 216 k-points, bands at 72 k-points): 3.9 min on 32 vCPUs (AMD EPYC).", "Together these used 7.7 vCPU-hours."]}}